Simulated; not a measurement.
{"formula": "NaPd4P2", "space_group": "Cmmm", "property": "Bader charges", "method": {"name": "r²SCAN, with Bader's analysis of the density", "program": "our DFT code", "known_error": "In our tests on over 100 crystals, our DFT code's and VASP's mean charges of an element differed by 0.01 e in the median, and by about 0.3 e at most, in perchlorates, where our DFT code's match a calculation with all the electrons."}, "notes": ["A Bader charge is not an oxidation state: in a salt it's usually smaller, and in an alloy it also counts how the atoms share the space.", "Our own script averages the atoms' charges, and gives any maximum of the density on a bond between two like atoms of a non-metal or metalloid to those atoms.", "Electrons between the atoms, as in an electride, count as an atom's unless the density has a maximum there."], "values": {"mean_charges_e": {"Na": 0.83, "Pd": -0.15, "P": -0.11}, "mean_basin_volumes_Å3": {"Na": 8.1, "Pd": 17.5, "P": 16.0}}, "structure": {"cell": {"a": 4.133, "b": 12.882, "c": 4.125}, "sites": [["Na", "2a", 0, 0, 0], ["Pd", "4i", 0, 0.33, 0], ["Pd", "4j", 0, 0.1737, 0.5], ["P", "4j", 0, 0.4135, 0.5]], "relaxed_in": "r²SCAN", "starting_structure": "a calculated one from the Open Quantum Materials Database"}, "ground_state": {"method": "r²SCAN", "program": "our DFT code", "energy_above_hull_meV_per_atom": 0, "magnetic_order": "none"}, "notes_on_the_results": {"notes": ["The remaining notes are on the crystal's structure and ground state.", "An estimate puts this formula's other structure higher. It rests on a stored DFT result in ABINIT's r²SCAN, shifted by a fit to the scale of our DFT code's r²SCAN. Only the shift depends on a structure that a learned potential relaxed."]}, "run_times": {"this_property": ["Our DFT code, r²SCAN single point with Bader charges (7 atoms, 768 k-points): 30 s on 4 vCPUs (Intel Xeon)."]}}